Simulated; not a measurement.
{"formula": "EuPdSi3", "space_group": "I4mm", "property": "relaxed structure and formation energy", "method": {"name": "r²SCAN", "program": "dft", "known_error": "On alloys and other crystals with few anions or none in our tests, it missed measured formation enthalpies by 0.05 eV per atom and volumes by 1.5% on average. Its competing phases and elements may have used any of our builds. Put on one zero, their energies agreed within 0.13 meV per atom in nine of ten, but about one magnetic run in fifty ended in another state."}, "notes": ["A learned potential took the relaxation's first steps, and DFT finished it. No distortion of lower symmetry was looked for, except any that an order of spins or orbitals brings, so the crystal may be unstable against one.", "The hull is built from a list of measured and predicted phases of these elements, in the same method. Most of those were relaxed by a learned potential and then loosely by DFT, which in a few left the potential's cell as it was.", "In our tests the cohesive energies of 22 transition metals missed by 0.4 eV per atom on average, and a compound carries its elements' errors in proportion.", "The states at the Fermi level are averaged over about 0.1 eV.", "A label such as Si1 counts that element's sites, in the structure's order.", "Our list of phases has no other structure of this formula, so none was compared.", "r²SCAN puts Eu's filled 4f levels too high, which narrows the gap of a compound of divalent Eu or closes it, and its volume can be 5% too small. It also binds trivalent Eu too weakly, by about 0.6 eV for each Eu atom beyond its usual error, in our test against measurement.", "r²SCAN can choose the wrong magnetic order in a metal."], "caution": "Some of these results are doubtful; see the notes after them.", "structure": {"cell": {"a": 4.273, "c": 9.82}, "sites": [["Eu", "2a", 0, 0, 0], ["Pd", "2a", 0, 0, 0.3541], ["Si", "2a", 0, 0, 0.6007], ["Si", "4b", 0, 0.5, 0.2392]], "relaxed_in": "r²SCAN", "before_relaxation": {"source": "a calculated one from the Alexandria database", "space_group": "I4mm", "cell": {"a": 4.279, "c": 9.918}, "sites": [["Eu", "2a", 0, 0, 0], ["Pd", "2a", 0, 0, 0.3544], ["Si", "2a", 0, 0, 0.5987], ["Si", "4b", 0, 0.5, 0.239]]}}, "values": {"formation_energy_eV_per_atom": -0.613, "energy_above_hull_meV_per_atom": 7, "cohesive_energy_eV_per_atom": 4.67, "band_gap_eV": 0.0, "states_at_fermi_level_per_eV_per_atom": 0.45, "unenhanced_sommerfeld_coefficient_mJ_per_K2_per_mol_of_atoms": 1.06, "density_g_per_cm3": 6.35, "volume_Å3_per_atom": 17.93, "magnetic_order": "antiferromagnetic", "kind_of_order_is_decided_in_this_method": false, "net_moment_μB_per_formula_unit": 0.0, "dimensions_of_bonding": 3, "is_polar": true, "nearest_neighbours_Å": {"Pd–Si": 2.42, "Eu–Si": 3.17}, "neighbours": {"Eu": "12 Si (4 at 3.17, 4 at 3.18 and 4 at 3.34 Å) and 4 Pd at 3.34 Å [1 more Si at 3.92 Å]", "Pd": "5 Si at 2.42 Å and 4 Eu at 3.34 Å", "Si1": "1 Pd at 2.42 Å, 4 Si at 2.53 Å and 4 Eu at 3.18 Å", "Si2": "2 Pd at 2.42 Å, 2 Si at 2.53 Å and 4 Eu (2 at 3.17 and 2 at 3.34 Å) [4 more Si at 3.02 Å]"}, "lowest_mixture_of_other_formulas": [{"formula": "Eu2Pd3Si5", "space_group": "Ibam", "share_of_atoms": 0.5, "formation_energy_eV_per_atom": -0.757, "structure_is_by_analogy": true}, {"formula": "Eu2PdSi3", "space_group": "P6/mmm", "share_of_atoms": 0.3, "formation_energy_eV_per_atom": -0.807, "structure_is_from": "the Materials Project"}, {"formula": "Si", "share_of_atoms": 0.2}], "energy_above_that_mixture_meV_per_atom": 7}, "notes_on_the_results": {"notes": ["The formation energy is relative to distorted bcc Eu (antiferromagnetic in r²SCAN), fcc Pd (ferromagnetic in r²SCAN, unlike the real metal; the moments lower that metal by about 10 meV per Pd atom) and diamond Si.", "The relaxed crystal is itself among the listed phases, one built by analogy with a form of BaPdSi₃.", "The magnetic order is undecided, since the lowest states are too close to rank with confidence."]}, "run_times": {"relaxation_and_ground_state": ["The learned potential PET-OMat, first guess at the structure, which DFT may not use (5 atoms): 9 s on 4 vCPUs (AMD EPYC).", "r²SCAN single point, 9 runs (spin-polarised): from 11 s (5 atoms, 128 k-points) to 41 s (5 atoms, 972 k-points) on 4 vCPUs (Intel Xeon), summing to 3.3 min.", "r²SCAN single point, 2 runs (10 atoms, spin-polarised): 20 s (512 k-points) and 54 s (256 k-points, light settings) on 16 vCPUs (Intel Xeon).", "r²SCAN relaxation (5 atoms, 400 k-points, spin-polarised, 5 steps): 21 s on 4 vCPUs (Intel Xeon).", "r²SCAN single point with band energies (10 atoms, 512 k-points, bands at 231 k-points, spin-polarised): 60 s on 16 vCPUs (Intel Xeon).", "Together these used 51 vCPU-minutes."]}}